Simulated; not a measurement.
{"title": "Diffusion of Mo through Nb, by vacancies", "series": ["Guests in Nb, on the host's site", "Mo in elemental metals, on the host's site"], "method": "Plane-wave PAW DFT in our DFT code, in a neutral periodic cell of the ideal crystal, of fixed size, at 0 K, with no zero-point energy or spin–orbit coupling. The learned potential PET-OMat-S 1.0 proposed starting structures, and gives none of the values. r²SCAN relaxed them with quicker settings: a 2×2×2 k-mesh, a smearing of 0.2 eV, coarser grids, larger cores for a host's late metals, and plane waves that fade out around 390 eV. r²SCAN's energies are single points at those structures, on a 5×5×5 mesh (interpolated from a coarser one) with that cutoff at 450 eV and a search for lower electronic and magnetic states, and are extrapolated from a smearing of 0.1 eV to none. PBEsol, RPBE and optB86b-vdW gave single points on the coarse mesh, with spin only where r²SCAN has moments and with those structures stretched to each one's own lattice, and take r²SCAN's correction for the mesh.", "search": "The potential found 3 forms and tried 20 paths between them. r²SCAN then made 4 relaxations, screened the saddles that could matter by single points, and made 2 climbing-image elastic bands, from bent starts. No saddle's vibrations were calculated. The search allows one vacancy, within 5.2 Å of the guest, and at most one host atom on a wrong site, so it leaves out clusters of vacancies. This is diffusion through the perfect lattice, while in a real film grain boundaries are often much faster.", "definitions": "The migration barrier is the highest saddle of the lowest path found on which the guest can travel without end, over the defect's lowest form. The pair has to travel as a whole, so the vacancy must also get round the guest, or leave it and come back. A binding energy is positive where the two attract. The activation energies are the highest saddle over the lone guest on its site, with and without the cost of making the vacancy, and hold at low temperature while few guests are paired. But where a vacancy costs less than the binding energy, most guests on these sites are paired in equilibrium, so the one with equilibrium vacancies counts from the pair, and equals the migration barrier. Clusters aren't allowed for. A guest that prefers another sort of site has to pay that difference too. A removed host atom joins the host. A relaxation volume is by how much the defect would swell a free crystal, and directions are on the conventional cell's three axes.", "known_errors": "Against measurements, the main method's activation energies were 7% off on average (0.23 eV, and at worst 32% too low, for Pt in Pt) for self-diffusion in 9 metals, and 6% off on average (0.22 eV, and at worst 17% too high, for Al in Zr) for 14 solutes in Ni, W, Ti and Zr. Differences between guests in one host were off by 0.28 eV, which is 74% of their mean size, and 10 of the 11 over 0.3 eV had the right sign. That misses our mark for the differences. The barrier wasn't checked apart from the other terms. In tests, a final mesh 1.6 times as dense moved 9 barriers by 0.01 eV on average (0.4% of their size, and 0.03 eV at most), and 21 vacancies' formation energies by 0.03 eV on average (1.4% of their size, and 0.13 eV at most). Cells of twice the size moved 14 barriers by 0.09 eV on average (3.0% of their size, and 0.39 eV at most), and 12 vacancies' formation energies by 0.07 eV on average (2.3% of their size, and 0.29 eV at most). VASP in our DFT code's place moved 7 barriers by 0.01 eV on average (0.3% of their size, and 0.02 eV at most), and 4 vacancies' formation energies by 0.01 eV on average (0.3% of their size, and 0.02 eV at most). The search can miss a lower path or form. Of 53 routes that a test searched again, twice as hard and with other potentials, 4 ended with a saddle or a resting form over 0.1 eV lower, and 2 with one that much higher, by up to 23% of the barrier. Binding energies are less sure in proportion. The denser mesh moved 7 of them by 0.03 eV on average (9% of their size, and 0.06 eV at most), and the larger cells moved 10 by 0.04 eV (10%, and 0.14 eV at most).", "host": {"name": "Nb", "structure": "body-centred cubic", "space_group": "Im-3m (229)", "r²SCAN lattice constants, Å": [3.304, 3.304, 3.304], "r²SCAN bulk modulus, GPa": 175, "supercell": "108 sites, at least 14.02 Å from their images"}, "values": {"migration barrier, eV": {"r²SCAN": 1.26, "PBEsol": 1.24, "RPBE": 1.16, "optB86b-vdW": 1.21}, "vacancy's formation energy, eV": {"r²SCAN": 2.78, "PBEsol": 2.86, "RPBE": 2.61, "optB86b-vdW": 2.8}, "activation energy with equilibrium vacancies, eV": {"r²SCAN": 3.95, "PBEsol": 4.01, "RPBE": 3.68, "optB86b-vdW": 3.92}, "binding energy of the lowest pair, eV": {"r²SCAN": 0.1, "PBEsol": 0.09, "RPBE": 0.09, "optB86b-vdW": 0.09}, "activation energy at a fixed concentration of vacancies, eV": {"r²SCAN": 1.16, "PBEsol": 1.15, "RPBE": 1.07, "optB86b-vdW": 1.12}, "r²SCAN binding energy of a pair 4.67 Å apart, partly with the quicker settings, eV": -0.03, "the path's highest hop that moves the guest": {"in which": "the guest moves 2.92 Å", "its top over the lowest pair, eV": {"r²SCAN": 1.26, "PBEsol": 1.24, "RPBE": 1.16, "optB86b-vdW": 1.21}}, "directions": "That barrier is for travel in all three dimensions.", "agreement": "r²SCAN, PBEsol, RPBE and optB86b-vdW put the migration barrier from 1.16 to 1.26 eV, a spread of 8% of r²SCAN's value."}, "rates": {"about": "Each is log₁₀ of a rate in s⁻¹, as ν exp(−E/kT) with that functional's energy. ν is 2.4 THz, the frequency in a sine-shaped well of the limiting hop's r²SCAN height, length and mass. That leaves out the entropy and the number of equivalent hops, which can add two or more decades, and an error of 0.1 eV is 0.75 decades at 400 °C.", "one pair's passages over the highest saddle": {"100 °C": {"r²SCAN": -4.7, "PBEsol": -4.4, "RPBE": -3.3, "optB86b-vdW": -3.9}, "400 °C": {"r²SCAN": 2.9, "PBEsol": 3.1, "RPBE": 3.7, "optB86b-vdW": 3.3}, "800 °C": {"r²SCAN": 6.5, "PBEsol": 6.6, "RPBE": 6.9, "optB86b-vdW": 6.7}}, "one guest atom's, with equilibrium vacancies": {"100 °C": {"r²SCAN": -41.0, "PBEsol": -41.8, "RPBE": -37.4, "optB86b-vdW": -40.6}, "400 °C": {"r²SCAN": -17.2, "PBEsol": -17.7, "RPBE": -15.2, "optB86b-vdW": -17.0}, "800 °C": {"r²SCAN": -6.2, "PBEsol": -6.5, "RPBE": -4.9, "optB86b-vdW": -6.0}}}, "the lowest form, in r²SCAN": {"form": "The guest is on a site of Nb, 0.04 Å from its centre. Empty site: Nb (3.3 Å from the guest).", "guest's nearest atoms' distances, Å": {"Nb": [2.79, 2.79, 2.79, 2.79, 2.79, 2.79, 2.8, 2.81, 3.29, 3.29, 3.29, 3.3, 3.3]}, "guest's Bader charge, e": -0.85, "guest's Bader volume, Å³": 20.3, "guest's moment, μB": 0.0, "relaxation volume, Å³": -10.7, "atoms around the guest (x y z from it, Å)": "Nb 1.72 1.55 1.55; Nb -1.56 -1.64 -1.63; Nb 1.72 -1.55 -1.55; Nb -1.57 1.63 1.64; Nb -1.56 -1.64 1.64; Nb 1.70 1.57 -1.57; Nb -1.58 1.63 -1.64; Nb 1.73 -1.57 1.56; Nb -3.29 0.00 0.00; Nb 0.04 0.00 -3.29; Nb 0.04 3.29 0.00; Nb 0.05 -0.01 3.30; Nb 0.06 -3.30 0.01"}, "the highest saddle, in r²SCAN": {"on a hop in which": "the guest moves 2.92 Å", "guest's nearest atoms' distances, Å": {"Nb": [2.76, 2.76, 2.76, 2.76, 2.76, 2.76, 3.48, 3.48, 3.48, 3.48, 3.51, 3.51]}, "guest's Bader charge, e": -0.54, "guest's Bader volume, Å³": 22.5, "guest's moment, μB": 0.0, "relaxation volume, Å³": -10.2, "atoms around the guest (x y z from it, Å)": "Nb -2.51 0.82 -0.82; Nb 2.51 -0.82 0.82; Nb -0.80 -0.80 -2.52; Nb 0.81 0.81 2.52; Nb -0.80 2.52 0.80; Nb 0.81 -2.52 -0.81; Nb -2.40 -2.39 -0.81; Nb -2.40 0.81 2.39; Nb 2.40 2.39 0.81; Nb 2.40 -0.81 -2.39"}, "path": {"about": "Energies here are r²SCAN's with the quicker settings, over form A, which is the lowest with the final ones. These hops can be repeated without end, and each round advances the guest by 1.65 Å along [0 0 1] on average.", "forms": {"A": {"energy, eV": 0.0, "form": "The guest is on a site of Nb, 0.04 Å from its centre. Empty site: Nb (3.3 Å from the guest)."}, "B": {"energy, eV": 0.32, "form": "The guest is on a site of Nb, 0.03 Å from its centre. Empty site: Nb (2.9 Å from the guest)."}}, "hops": [{"from": "A", "to": "B", "in which": "an atom of Nb moves 2.55 Å", "top, eV": 0.73}, {"from": "B", "to": "B", "in which": "the guest moves 2.92 Å", "top, eV": 1.29}, {"from": "B", "to": "A", "in which": "an atom of Nb moves 2.55 Å", "top, eV": 0.73}]}, "run_times": ["r²SCAN relaxation of the perfect supercell, in our DFT code (108 atoms): 98 s on 16 vCPUs (AMD EPYC).", "r²SCAN single points at the full cutoff, on the fine mesh with a search for lower electronic states, and on the coarse mesh, in our DFT code, 5 runs (107 to 108 atoms): 847 to 1,766 s each on 16 vCPUs (AMD EPYC).", "single points in PBEsol, RPBE, optB86b-vdW, in our DFT code, 4 runs (107 to 108 atoms): 233 to 693 s each on 8 vCPUs (AMD EPYC, Intel Xeon).", "relaxations of a reference crystal or molecule in each functional, in our DFT code, 4 runs (1 atoms): 4 to 11 s each on 8 vCPUs (AMD EPYC).", "a search for forms and paths with the learned potential PET-OMat-S 1.0, which only proposes structures (107 atoms): 167 s on 8 vCPUs (Intel Xeon).", "a stretch of the search for the lowest path, which is many r²SCAN relaxations and elastic bands, in our DFT code (107 atoms): 1,804 s on 16 vCPUs (AMD EPYC).", "a search for single sites' forms with the learned potential PET-OMat-S 1.0, which only proposes structures, 2 runs (107 to 108 atoms): 49 to 119 s each on 4 vCPUs (AMD EPYC).", "r²SCAN relaxations of one site, in our DFT code, 2 runs (107 to 108 atoms): 88 to 350 s each on 8 vCPUs (AMD EPYC)."]}